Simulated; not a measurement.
{"title": "Diffusion of Mg through NbAl₃, by Al vacancies", "series": ["Guests in NbAl₃, on the Al site", "Mg in intermetallic compounds, on a host atom's site"], "method": "Plane-wave PAW DFT in our DFT code, in a neutral periodic cell of the ideal crystal, of fixed size, at 0 K, with no zero-point energy or spin–orbit coupling. The learned potential PET-OMat-S 1.0 proposed starting structures, and gives none of the values. r²SCAN relaxed them with quicker settings: a 2×2×2 k-mesh, a smearing of 0.2 eV, coarser grids, larger cores for a host's late metals, and plane waves that fade out around 390 eV. r²SCAN's energies are single points at those structures, on a 6×6×5 mesh (interpolated from a coarser one) with that cutoff at 390 eV and a search for lower electronic and magnetic states, and are extrapolated from a smearing of 0.1 eV to none. PBEsol, RPBE and optB86b-vdW gave single points on the coarse mesh, with spin only where r²SCAN has moments and with those structures stretched to each one's own lattice, and take r²SCAN's correction for the mesh.", "search": "The potential found 22 forms and tried 61 paths between them. r²SCAN then made 17 relaxations, screened the saddles that could matter by single points, and made 8 climbing-image elastic bands, from bent starts. No saddle's vibrations were calculated. The search allows one vacancy, within 5.2 Å of the guest, and at most one host atom on a wrong site, so it leaves out clusters of vacancies. This is diffusion through the perfect lattice, while in a real film grain boundaries are often much faster.", "definitions": "The migration barrier is the highest saddle of the lowest path found on which the guest can travel without end, over the defect's lowest form. The pair has to travel as a whole, so the vacancy must also get round the guest, or leave it and come back. A binding energy is positive where the two attract. The activation energies are the highest saddle over the lone guest on its site, with and without the cost of making the vacancy, and hold at low temperature while few guests are paired. But where a vacancy costs less than the binding energy, most guests on these sites are paired in equilibrium, so the one with equilibrium vacancies counts from the pair, and equals the migration barrier. Clusters aren't allowed for. A guest that prefers another sort of site has to pay that difference too. A removed host atom goes to a reservoir at either of two limits. Each is where the host meets that pure element (body-centred cubic Nb; face-centred cubic Al) or, if that comes first, where the other element's vacancies cost nothing. Each method has its own limits, which are named as in r²SCAN. These are outer bounds, which ignore antisites, the host's other compounds and any that the guest would form. A relaxation volume is by how much the defect would swell the crystal at a fixed shape (which the bulk modulus also assumes), and directions are on the conventional cell's three axes.", "known_errors": "Against measurements, the main method's activation energies with equilibrium vacancies, taken at a pure element's chemical potential or midway between the two and not at these records' narrower limits, were 51% off on average (2.25 eV, and at worst 101% too high, for Mo in MoSi₂) for 10 cases in TiC, ZrC, NbC, NiAl, MoSi₂, TiSi₂, CoSi₂ and TiN, and 9 were too high. That misses our mark for the values. The other functionals erred alike. The cell's size and the search's limits explain a part. The rest, which wasn't tested, is probably that real samples are off stoichiometry, and diffuse by clusters of defects or along boundaries. So diffusion in a real film may be many decades faster. The barrier wasn't checked apart from the other terms. In tests, a final mesh 1.6 times as dense moved 9 barriers by 0.01 eV on average (0.4% of their size, and 0.03 eV at most), and 21 vacancies' formation energies by 0.03 eV on average (1.4% of their size, and 0.13 eV at most). Cells of twice the size moved 14 barriers by 0.09 eV on average (3.0% of their size, and 0.39 eV at most), and 12 vacancies' formation energies by 0.07 eV on average (2.3% of their size, and 0.29 eV at most). VASP in our DFT code's place moved 7 barriers by 0.01 eV on average (0.3% of their size, and 0.02 eV at most), and 4 vacancies' formation energies by 0.01 eV on average (0.3% of their size, and 0.02 eV at most). The search can miss a lower path or form. Of 53 routes that a test searched again, twice as hard and with other potentials, 4 ended with a saddle or a resting form over 0.1 eV lower, and 2 with one that much higher, by up to 23% of the barrier. Binding energies are less sure in proportion. The denser mesh moved 7 of them by 0.03 eV on average (9% of their size, and 0.06 eV at most), and the larger cells moved 10 by 0.04 eV (10%, and 0.14 eV at most).", "host": {"name": "NbAl₃", "structure": "TiAl₃ type", "space_group": "I4/mmm (139)", "r²SCAN lattice constants, Å": [3.835, 3.835, 8.579], "r²SCAN bulk modulus, GPa": 136, "supercell": "108 sites, at least 11.5 Å from their images", "formation energy, eV per atom": {"r²SCAN": -0.48, "PBEsol": -0.42, "RPBE": -0.42, "optB86b-vdW": -0.42}, "r²SCAN mean Bader charges, e": {"Nb": -0.58, "Al": 0.19}, "r²SCAN chemical potentials, in eV from the pure elements'": {"Nb-rich": {"Nb": 0.0, "Al": -0.64}, "Al-rich": {"Nb": -1.93, "Al": 0.0}}}, "values": {"migration barrier, eV": {"r²SCAN": 1.17, "PBEsol": 0.96, "RPBE": 0.97, "optB86b-vdW": 0.93}, "vacancy's formation energy, eV": {"against pure Al": {"r²SCAN": 2.42, "PBEsol": 2.29, "RPBE": 2.06, "optB86b-vdW": 2.18}, "Nb-rich": {"r²SCAN": 1.78, "PBEsol": 1.73, "RPBE": 1.5, "optB86b-vdW": 1.62}, "Al-rich": {"r²SCAN": 2.42, "PBEsol": 2.29, "RPBE": 2.06, "optB86b-vdW": 2.18}}, "activation energy with equilibrium vacancies, eV": {"Nb-rich": {"r²SCAN": 3.0, "PBEsol": 2.74, "RPBE": 2.52, "optB86b-vdW": 2.6}, "Al-rich": {"r²SCAN": 3.64, "PBEsol": 3.31, "RPBE": 3.08, "optB86b-vdW": 3.16}}, "binding energy of the lowest pair, eV": {"r²SCAN": -0.05, "PBEsol": -0.05, "RPBE": -0.05, "optB86b-vdW": -0.06}, "activation energy at a fixed concentration of vacancies, eV": {"r²SCAN": 1.22, "PBEsol": 1.01, "RPBE": 1.02, "optB86b-vdW": 0.98}, "the path's highest hop that moves the guest": {"in which": "the guest moves 2.16 Å", "its top over the lowest pair, eV": {"r²SCAN": 0.93, "PBEsol": 0.76, "RPBE": 0.79, "optB86b-vdW": 0.76}}, "directions": "That barrier is for travel within the (0 0 1) plane or any equivalent. A vacancy that goes further than 5.2 Å from the guest wasn't tried, and might open more directions at that barrier.", "migration barrier in all three dimensions (an upper bound), eV": {"r²SCAN": 1.55, "PBEsol": 1.4, "RPBE": 1.35, "optB86b-vdW": 1.32}, "agreement": "r²SCAN, PBEsol, RPBE and optB86b-vdW put the migration barrier from 0.93 to 1.17 eV, a spread of 21% of r²SCAN's value."}, "rates": {"about": "Each is log₁₀ of a rate in s⁻¹, as ν exp(−E/kT) with that functional's energy. ν is 4.4 THz, the frequency in a sine-shaped well of the limiting hop's r²SCAN height, length and mass. That leaves out the entropy and the number of equivalent hops, which can add two or more decades, and an error of 0.1 eV is 0.75 decades at 400 °C.", "one pair's passages over the highest saddle": {"100 °C": {"r²SCAN": -3.1, "PBEsol": -0.4, "RPBE": -0.4, "optB86b-vdW": 0.1}, "400 °C": {"r²SCAN": 3.9, "PBEsol": 5.4, "RPBE": 5.4, "optB86b-vdW": 5.7}, "800 °C": {"r²SCAN": 7.2, "PBEsol": 8.1, "RPBE": 8.1, "optB86b-vdW": 8.3}}}, "the lowest form, in r²SCAN": {"form": "The guest is on a site of Al, 0.03 Å from its centre. Empty site: Al (5.0 Å from the guest).", "guest's nearest atoms' distances, Å": {"Nb": [2.77, 2.77, 2.78, 2.78], "Al": [2.86, 2.86, 2.89, 2.89, 2.9, 2.9, 2.9, 2.9]}, "guest's Bader charge, e": 1.51, "guest's Bader volume, Å³": 5.5, "guest's moment, μB": 0.0, "relaxation volume, Å³": 2.0, "atoms around the guest (x y z from it, Å)": "Nb 1.96 -1.96 0.01; Nb -1.97 -1.95 0.03; Nb 1.95 1.97 0.03; Nb -1.97 1.97 0.03; Al -1.93 0.00 -2.11; Al 0.00 1.93 -2.11; Al -0.01 -1.92 2.16; Al 1.92 0.01 2.16; Al 0.02 -1.92 -2.17; Al 1.92 -0.02 -2.17; Al -0.01 1.93 2.17; Al -1.93 0.01 2.17"}, "the highest saddle, in r²SCAN": {"on a hop in which": "an atom of Al moves 2.36 Å", "that atom's nearest atoms' distances, Å": {"Nb": [2.63, 2.65], "Al": [2.64, 2.66, 2.88, 2.93, 2.95], "Mg": [2.89]}, "guest's nearest atoms' distances, Å": {"Al": [2.72, 2.72, 2.81, 2.83, 2.89, 2.9, 2.92, 2.92], "Nb": [2.88, 2.93, 2.98, 2.99]}, "guest's Bader charge, e": 1.54, "guest's Bader volume, Å³": 5.5, "guest's moment, μB": 0.0, "relaxation volume, Å³": 4.0, "atoms around the guest (x y z from it, Å)": "Al 1.92 -1.93 0.00; Al -1.82 2.02 0.01; Al -1.81 0.07 2.15; Al 2.00 2.00 0.01; Nb -1.84 0.13 -2.22; Al -0.92 -2.74 0.03; Al 0.10 -1.82 -2.26; Al 0.10 2.01 -2.11; Al 2.01 0.10 2.12; Nb 0.13 -1.83 2.28; Nb 2.04 0.10 -2.17; Nb 0.10 2.04 2.19"}, "path": {"about": "Energies here are r²SCAN's with the quicker settings, over form A, which is the lowest with the final ones. These hops can be repeated without end, and each round advances the guest by 1.92 Å along [0 1 0] on average.", "forms": {"A": {"energy, eV": 0.0, "form": "The guest is on a site of Al, 0.03 Å from its centre. Empty site: Al (5.0 Å from the guest)."}, "B": {"energy, eV": 0.55, "form": "The guest is on a site of Al, 0.27 Å from its centre. Empty site: Al (2.4 Å from the guest)."}, "C": {"energy, eV": 0.68, "form": "The guest is on a site of Al, 0.01 Å from its centre. Empty site: Al (3.8 Å from the guest)."}}, "hops": [{"from": "B", "to": "C", "in which": "an atom of Al moves 2.36 Å", "top, eV": 1.15}, {"from": "C", "to": "B", "in which": "an atom of Al moves 2.36 Å", "top, eV": 1.15}, {"from": "B", "to": "B", "in which": "the guest moves 2.16 Å", "top, eV": 0.91}]}, "run_times": ["r²SCAN relaxation of the perfect supercell, in our DFT code (108 atoms): 38 s on 16 vCPUs (AMD EPYC).", "r²SCAN single points at the full cutoff, on the fine mesh with a search for lower electronic states, and on the coarse mesh, in our DFT code, 9 runs (107 to 108 atoms): 24 to 30 s each on one H100.", "single points in PBEsol, RPBE, optB86b-vdW, in our DFT code, 4 runs (107 to 108 atoms): 9 to 24 s each on one H100.", "relaxations of a reference crystal or molecule in each functional, in our DFT code, 8 runs (1 to 4 atoms): 5 to 50 s each on 8 vCPUs (AMD EPYC, Intel Xeon).", "a search for forms and paths with the learned potential PET-OMat-S 1.0, which only proposes structures (107 atoms): 258 s on 8 vCPUs (Intel Xeon).", "a stretch of the search for the lowest path, which is many r²SCAN relaxations and elastic bands, in our DFT code (107 atoms): 137 s on one H100.", "a search for single sites' forms with the learned potential PET-OMat-S 1.0, which only proposes structures, 2 runs (107 to 108 atoms): 84 to 276 s each on 4 vCPUs (AMD EPYC).", "r²SCAN relaxations of one site, in our DFT code, 2 runs (107 to 108 atoms): 89 to 128 s each on 8 vCPUs (AMD EPYC, AMD EPYC 9755)."]}